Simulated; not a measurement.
{"material": "amorphous Ag₂₃Sb₂₃Se₂₇Te₂₇", "nominal_atomic_percent": {"Ag": 23.0, "Sb": 23.0, "Se": 27.0, "Te": 27.0}, "how_its_cells_were_made": "The learned potential PET-MAD-S 1.6 cooled 6 melts of about 100 atoms (starting temperature 900 to 1200 K) at 7.4 to 9.3 K/ps, under 1 GPa and with its pressure corrected to DFT's, to 45% of their starting temperature, and then to 300 K in a few ps. VASP, in r²SCAN+rVV10 without spin, then relaxed each glass's atoms and volume at 0 K. The melts were cooled under a load, which was chosen to bring six trial glasses near their measured densities. So fast a quench leaves more disorder than a real glass has, and the composition may really crystallise or unmix.", "cell": "Number 2 of 6. One cell's values scatter about the glass's.", "atoms_in_the_cell": {"Ag": 23, "Sb": 23, "Se": 27, "Te": 27}, "structure": {"method": "A learned potential's quench, last relaxed in r²SCAN+rVV10 by our DFT code.", "cubic_cell_side_angstrom": 14.247, "positions_angstrom": {"Ag": [[7.24, 6.64, 2.09], [7.04, 2.38, 1.36], [12.57, 12.85, 8.55], [8.58, 1.15, 6.71], [4.51, 7.49, 9.62], [12.68, 12.62, 12.8], [4.68, 12.59, 0.49], [5.6, 9.26, 4.43], [12.4, 2.0, 12.39], [7.43, 12.01, 13.65], [6.93, 0.09, 8.69], [4.88, 7.22, 6.5], [6.5, 10.12, 1.41], [9.8, 2.78, 8.99], [0.02, 3.04, 5.28], [4.3, 9.25, 14.11], [11.98, 12.29, 5.66], [1.44, 11.73, 6.03], [1.99, 7.42, 6.51], [11.45, 0.69, 6.82], [13.41, 5.34, 3.53], [3.86, 13.63, 12.26], [4.36, 4.02, 10.03]], "Sb": [[7.77, 5.36, 6.1], [11.14, 7.91, 6.18], [10.21, 1.0, 1.11], [0.74, 1.03, 14.09], [6.89, 2.01, 11.91], [9.88, 12.07, 9.89], [0.87, 10.76, 9.92], [10.2, 5.3, 1.3], [3.15, 0.52, 3.5], [1.65, 8.0, 2.23], [6.91, 5.87, 13.05], [0.37, 3.65, 8.06], [9.27, 10.38, 3.51], [7.19, 10.23, 7.8], [8.71, 8.68, 11.26], [13.08, 7.35, 9.33], [4.25, 3.05, 6.07], [11.6, 3.96, 5.59], [7.16, 13.74, 3.86], [3.39, 4.81, 12.65], [13.68, 5.43, 14.1], [0.96, 11.94, 1.43], [11.64, 13.32, 2.81]], "Se": [[9.78, 9.57, 9.0], [6.9, 4.43, 10.81], [0.45, 3.12, 12.62], [4.59, 7.13, 12.28], [2.3, 2.96, 3.96], [1.41, 10.57, 3.53], [8.13, 8.82, 5.19], [8.26, 4.3, 2.67], [8.75, 0.94, 10.37], [13.59, 4.9, 10.12], [12.82, 10.52, 11.09], [12.6, 11.59, 1.07], [13.13, 7.53, 1.52], [10.73, 7.15, 12.09], [13.57, 6.96, 6.8], [10.46, 4.86, 7.71], [10.21, 1.97, 4.79], [12.42, 3.75, 1.55], [10.76, 0.19, 13.01], [1.48, 6.25, 4.14], [7.27, 11.91, 9.93], [7.8, 14.11, 1.05], [10.84, 6.14, 4.25], [13.83, 10.79, 7.65], [9.13, 3.87, 13.59], [5.39, 4.15, 0.04], [5.58, 1.62, 3.71]], "Te": [[1.0, 13.46, 11.99], [9.44, 12.71, 6.77], [5.19, 5.26, 4.6], [5.2, 11.89, 3.12], [6.88, 3.12, 7.59], [4.7, 7.88, 2.17], [12.4, 1.19, 9.5], [1.56, 9.97, 13.62], [9.8, 10.9, 12.65], [4.69, 1.15, 10.28], [12.02, 9.82, 4.3], [3.18, 13.88, 6.5], [3.54, 1.06, 0.49], [5.86, 13.07, 6.55], [2.07, 5.31, 0.9], [0.99, 1.25, 9.5], [10.76, 4.57, 11.65], [1.48, 7.99, 10.03], [5.11, 11.15, 12.39], [13.89, 0.75, 3.1], [14.09, 0.1, 5.84], [7.02, 7.12, 8.33], [2.87, 5.01, 7.94], [4.4, 10.24, 8.92], [13.2, 8.87, 13.4], [8.88, 8.75, 1.25], [3.54, 9.67, 6.31]]}}, "density": {"method": "The volume that VASP's r²SCAN+rVV10 gave after the learned potential's quench.", "known_error": "It was about 4% under the measured density in 32 chalcogenide glasses and films.", "g_per_cm3": 6.24}, "thermal_conductivity": {"method": "Calculated by the harmonic theory of Allen and Feldman, in r²SCAN+rVV10 without spin, by our plane-wave PAW DFT code. That relaxed the cell's atoms again at its volume, to 0.003 eV/Å, and found its force constants by perturbation theory, at 420 eV and Γ. They were interpolated to 4×4×4 wavevectors. The long-ranged forces of the Born charges are left out in this cell, where the filled and empty levels at that k-point, which may be a defect's, lie within 0.5 eV, and the levels there are smeared by 0.05 eV. A mode's diffusivity sums its couplings to the others by the heat flux, and we gave that sum's delta function a Gaussian's standard deviation of 0.3 meV, which is four spacings of the lower half of the modes. The modes have Bose–Einstein statistics, and the structure is frozen at every temperature. Anharmonicity, the long free paths of sound waves, any electrons' heat and a film's interfaces are left out.", "known_error": "It usually reads low, and it failed its check on changes. For about 35 chalcogenide glasses and films at room temperature, it gave a median of about 0.75 of the measured value, and 0.6 to 1.15 for eight in ten. Most bulk selenides read about 0.7, as did Ge₂Sb₂Te₅, the best-measured film, while one laboratory's films and two Te-rich glasses mostly read high. It followed the changes among bulk Ge–Ga–Se glasses, but among like tellurides it did worse than assuming none. Other temperatures are unchecked, and many such glasses soften or crystallise below 600 K.", "at_300_k_w_per_m_k": 0.16, "along_x_y_and_z_at_300_k_w_per_m_k": [0.162, 0.16, 0.158], "by_temperature_w_per_m_k": {"100 K": 0.149, "150 K": 0.156, "200 K": 0.158, "250 K": 0.159, "300 K": 0.16, "400 K": 0.161, "500 K": 0.161, "600 K": 0.161}}, "run_times": ["r²SCAN+rVV10 relaxation, perturbation theory and Allen–Feldman sums in our DFT code (100 atoms): 3,609 s on 16 vCPUs (AMD EPYC)."]}